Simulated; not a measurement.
{"formula": "BaMgTe2", "space_group": "Pnma", "property": "lattice thermal conductivity", "of": {"temperature_K": 300}, "method": {"name": "the phonons' Boltzmann equation with three-phonon, four-phonon and isotope scattering, and wave-like tunnelling between branches, on forces from r²SCAN+rVV10", "program": "The DFT code, phono3py 4.13 and FourPhonon 1.3, with our own scripts for the force constants", "known_error": "In our tests near 300 K, some in PBEsol, crystals that were too anharmonic for this method or had imaginary modes came out at 0.3 to 4 times the measured value."}, "notes": ["The crystal is taken as perfectly ordered, and any mixing of its elements on one kind of site, as in a solid solution, would usually lower the conductivity, and greatly if their masses differ widely.", "An element's sites are numbered in the order in which the structure lists them.", "Wavevectors q are in the reciprocal axes of the conventional cell.", "The values leave out spin–orbit coupling.", "The remaining notes are on the crystal's structure and ground state.", "The gap in r²SCAN+rVV10 is typically 20 to 30% too narrow, by our tests.", "With spin–orbit coupling a gap in r²SCAN+rVV10 is usually too narrow, so it needn't be nearer the real one than the gap without."], "caution": "Some of these results are doubtful; see the notes after them.", "structure": {"cell": {"a": 8.009, "b": 4.632, "c": 14.987}, "sites": [["Ba", "4c", 0.1248, 0.25, 0.1408], ["Mg", "4c", 0.4112, 0.25, 0.8927], ["Te", "4c", 0.1259, 0.25, 0.7535], ["Te", "4c", 0.2201, 0.25, 0.4765]], "relaxed_in": "r²SCAN+rVV10", "starting_structure": "a calculated one from the Alexandria database"}, "values": {"conductivity_W_per_m_K": null}, "ground_state": {"method": "r²SCAN+rVV10", "program": "dft", "energy_above_hull_meV_per_atom": 37, "magnetic_order": "none"}, "notes_on_the_results": {"notes": ["The conductivity isn't settled, since at 300 K the calculated widths of its phonons are on average 15.2% of their frequencies, counting none as over 100%, and we trust this perturbation theory only up to 8%. Without four-phonon scattering, whose calculated rates are unsure once they are so high, the mean width would be 6.9%. The fitted force constants give no imaginary phonon.", "The solution itself came to 0.53 W/(m K), as a mean over directions. That and the figures below may be far off, and count as no values. In our tests, crystals that were too anharmonic mostly came out at 0.4 to 0.9 times their measured conductivities, but CuI at 4 times. The force constants were fitted to the forces in 86 randomly displaced supercells, with Born charges found by perturbation theory with r²SCAN.", "By direction, the solution came to 0.51 W/(m K) along a, 0.69 along b and 0.38 along c.", "The heat capacity is 1.16 MJ/(m³ K). In displacements as large as classical thermal motion's, the cubic forces are 22% of the harmonic ones. The strongest bonds set that figure, which says little of a loosely held atom. Over all the modes, most of which carry little heat, the phonons' widths are on average 15.2% of their frequencies, and would be 6.9% without four-phonon scattering. Four-phonon collisions make 21% of the scattering of those that carry the heat.", "Half of the heat is carried by phonons below 31 cm⁻¹, and nine tenths below 133, in a spectrum that reaches 288 and whose widest gap runs from 166 to 210. Half is carried by free paths of over 6.0 nm, in modes that hold 1.00% of the heat capacity. Half is carried by phonons that are faster than 1.8 km/s, and half by those that live longer than 3.8 ps. These medians follow whichever modes still carry the heat, so more scattering can raise them.", "By frequency, in steps of 25 cm⁻¹ from zero, the shares of the heat are 38, 34, 8, 6, 3, 1, 0, 0, 2 and 3%, with 5% above 250. By branch, counted from the lowest at each wavevector, the first 6 carry 14, 26, 21, 4, 4 and 3%, and the other 42 together 28%.", "These are the 8 modes with the largest shares of the heat on this mesh of 455 wavevectors, each with its number of equivalent wavevectors, its frequency, speed and lifetime, and their joint share: branch 3 at q = (0, 1/13, 0), ×2, 19 cm⁻¹, 3.4 km/s, 36 ps, 7.9%; branch 2 at q = (0, 1/13, 0), ×2, 12 cm⁻¹, 2.1 km/s, 38 ps, 3.2%; branch 2 at q = (0, 0, 1/5), ×2, 9 cm⁻¹, 2.1 km/s, 52 ps, 3.0%; branch 2 at q = (1/7, 0, 0), ×2, 13 cm⁻¹, 2.1 km/s, 32 ps, 2.9%; branch 2 at q = (1/7, 0, 1/5), ×4, 15 cm⁻¹, 2.0 km/s, 19 ps, 2.4%; branch 1 at q = (0, 1/13, 0), ×2, 12 cm⁻¹, 2.1 km/s, 28 ps, 2.4%; branch 3 at q = (0, 1/13, 1/5), ×4, 25 cm⁻¹, 3.4 km/s, 5.9 ps, 2.0%; branch 2 at q = (1/7, 1/13, 1/5), ×8, 18 cm⁻¹, 1.9 km/s, 9.4 ps, 1.8%. The modes nearest Γ also stand for the longer waves that the mesh misses, so their shares, and those of the lowest frequencies, depend on the mesh. The four-phonon rates are sampled at random, so the lifetime and share of a mode that is scattered mostly that way can be far off.", "It would be 28% higher without four-phonon scattering, 2% higher with one isotope of each element, and the same by relaxation times, which treat every collision as resisting the flow. Tunnelling between modes gives 35% of it, or 0.19 W/(m K), which is left out of the shares of the heat above. Our own correction for the longest sound waves, which phono3py's mesh samples poorly, gives 9% of the conductivity. In grains of 100 nm, whose walls scatter every phonon, it is 0.47 W/(m K), or 89% as much. That includes 0.19 W/(m K) of tunnelling, which was calculated again with the walls' scattering added to the modes' widths. Of the heat in those grains, tunnelling aside, half is carried below 36 cm⁻¹ and nine tenths below 221, and the lowest three branches carry 53%. With tunnelling, the conductivity within such a grain is 0.47 W/(m K) along a, 0.59 along b and 0.35 along c. Tunnelling isn't calculated again for the mean values without four-phonon scattering and with one isotope of each element, but is held at 0.19 W/(m K).", "By the fitted force constants, the lowest optical mode at Γ is 32 cm⁻¹, moving the atoms mostly along a, with 54% of its kinetic energy on Ba and 43% on Te (41% on Te1); and the lowest mode of the waves that double the cell, at q = (0, 0, 1/2), is 20 cm⁻¹, moving the atoms mostly along a, with 59% of its kinetic energy on Te (32% on Te1 and 26% on Te2) and 35% on Ba. Under 40 cm⁻¹ the fit can be off by tens of cm⁻¹, and can hide a weak instability. A mode can be low because its atoms are heavy, so these shares needn't show which atom is held most loosely.", "At 300 K its phonons are strongly damped. Heat then also shifts their frequencies, which is left out, and can change the value by a third or more.", "A separate calculation of its harmonic spectrum, by frozen waves, found no imaginary mode at its own wavevectors."]}, "run_times": {"this_property": ["Drawing of randomly displaced supercells: 2 s on 4 vCPUs (AMD EPYC).", "r²SCAN+rVV10 single point, 55 runs: from 9 s (64 atoms, 2 k-points) to 52 s (80 atoms, 2×2×2 k-mesh) on 16 vCPUs, summing to 19 min.", "r²SCAN+rVV10 single point, 12 runs: from 3 s (64 atoms, 4 k-points) to 4 s (80 atoms, 4 k-points) on one H100 GPU, summing to 40 s.", "r²SCAN+rVV10 single point, 23 runs: from 23 s (64 atoms, 2 k-points) to 1.9 min (80 atoms, 2 k-points) on 4 vCPUs, summing to 19 min.", "r²SCAN DFPT permittivity and Born charges with their ground state (16 atoms, 30 k-points, further k-points of its own for the field's response): 3.6 min on 4 vCPUs (AMD EPYC 9R45).", "phono3py and FourPhonon, phonon Boltzmann transport with three-phonon scattering and randomly sampled four-phonon processes, after a fit of force constants to given forces (16 atoms, 455 three-phonon q-points): 4.7 min on 16 vCPUs (AMD EPYC).", "Together these used 7.8 vCPU-hours and 40 s of an H100."]}}